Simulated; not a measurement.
{"formula": "Ba2Pd4Zn3Sn", "space_group": "P-4m2", "property": "electric field gradients and quadrupole couplings", "method": {"name": "r²SCAN", "program": "our DFT code", "known_error": "In our tests on 74 crystals, 83 quadrupole couplings of various elements lay typically 10% from the measured ones, and within 25% four times in five, though small ones can be far off."}, "notes": ["The gradients are for atoms at rest. Vzz is the tensor's principal value of largest size. A coupling is the size of eQVzz/h, for the isotope's tabulated quadrupole moment Q (Stone, IAEA, INDC(NDS)-0833, 2021). A site's number counts its element's sites in the structure's order.", "Spin–orbit coupling is left out, which can move the gradients at and beside Sn. In our tests it moved some heavy elements' by next to nothing, and Bi's in Bi₂Se₃ by over half."], "caution": "Some of these results are doubtful; see the notes after them.", "values": {"sites": {"Ba": {"Vzz_1e21_V_per_m2": 2.47, "asymmetry": 0.74, "isotope": "137Ba", "quadrupole_coupling_size_MHz": 14.1, "highest_NQR_line_MHz": 7.65}, "Pd1": {"Vzz_1e21_V_per_m2": 7.19, "asymmetry": 0.0, "isotope": "105Pd", "quadrupole_coupling_size_MHz": 115, "highest_NQR_line_MHz": 34.4}, "Pd2": {"Vzz_1e21_V_per_m2": 7.79, "asymmetry": 0.0, "isotope": "105Pd", "quadrupole_coupling_size_MHz": 124, "highest_NQR_line_MHz": 37.3}, "Pd3": {"Vzz_1e21_V_per_m2": 5.57, "asymmetry": 0.55, "isotope": "105Pd", "quadrupole_coupling_size_MHz": 88.9, "highest_NQR_line_MHz": 25.3}, "Zn1": {"Vzz_1e21_V_per_m2": 2.51, "asymmetry": 0.0, "Vzz_axis": "along c", "isotope": "67Zn", "quadrupole_coupling_size_MHz": 7.41, "highest_NQR_line_MHz": 2.22}, "Zn2": {"Vzz_1e21_V_per_m2": -3.88, "asymmetry": 0.05, "Vzz_axis": "along c (towards a neighbouring Pd)", "isotope": "67Zn", "quadrupole_coupling_size_MHz": 11.5, "highest_NQR_line_MHz": 3.44}, "Sn": {"Vzz_1e21_V_per_m2": -9.02, "asymmetry": 0.0}}}, "structure": {"cell": {"a": 4.524, "c": 10.669}, "sites": [["Ba", "2g", 0, 0.5, 0.2367], ["Pd", "1a", 0, 0, 0], ["Pd", "1b", 0.5, 0.5, 0], ["Pd", "2g", 0, 0.5, 0.6324], ["Zn", "1c", 0.5, 0.5, 0.5], ["Zn", "2g", 0, 0.5, 0.8809], ["Sn", "1d", 0, 0, 0.5]], "relaxed_in": "r²SCAN", "starting_structure": "a calculated one from the Alexandria database"}, "ground_state": {"method": "r²SCAN", "program": "our DFT code", "energy_above_hull_meV_per_atom": 108, "magnetic_order": "none"}, "notes_on_the_results": {"notes": ["The gradient at Pd1, Pd2 and Pd3 is what is left of large parts that cancel. In our repeats of gradients over 0.3 × 10²¹ V/m² that passed our other checks, our DFT code's and VASP's sizes differed by over a quarter at 3 of 36 sites of Pd and 12 of 55 of Pt.", "At Ba, Pd1, Pd2, Pd3 and Sn, a coarser mesh of k-points may change the gradient by up to a quarter, or by 0.04 × 10²¹ V/m² where it is small."]}, "run_times": {"this_property": ["Our DFT code, r²SCAN single point with electric field gradients (10 atoms, 1,800 k-points): 34 s on 16 vCPUs (AMD EPYC).", "Our DFT code, r²SCAN single point with electric field gradients (10 atoms, 800 k-points): 47 s on 4 vCPUs (AMD EPYC).", "Together these used 12 vCPU-minutes."]}}